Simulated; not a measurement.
{"formula": "BaLa5Bi6", "space_group": "C2/m", "property": "relaxed structure and formation energy", "method": {"name": "r²SCAN+rVV10", "program": "our DFT code"}, "notes": ["A learned potential took the relaxation's first steps, and DFT finished it. No distortion of lower symmetry was looked for, except any that an order of spins or orbitals brings, so the crystal may be unstable against one.", "The hull is built from a list of measured and predicted phases of these elements, in the same method. Most of those were relaxed by a learned potential and then loosely by DFT, which in a few left the potential's cell as it was.", "Without spin–orbit coupling, which lowers free atoms of Tl, Pb, Bi and Po, the cohesive energy is too high.", "The states at the Fermi level are averaged over about 0.1 eV.", "A label such as La1 counts that element's sites, in the structure's order.", "Our list of phases has no other structure of this formula, so none was compared."], "structure": {"cell": {"a": 8.209, "b": 14.216, "c": 8.201, "beta": 109.54}, "sites": [["Ba", "2a", 0, 0, 0], ["La", "2d", 0, 0.5, 0.5], ["La", "4g", 0, 0.3322, 0], ["La", "4h", 0, 0.1631, 0.5], ["Bi", "4i", 0.2606, 0, 0.7454], ["Bi", "8j", 0.2412, 0.3274, 0.7427]], "relaxed_in": "r²SCAN+rVV10", "before_relaxation": {"source": "a calculated one from the Alexandria database", "space_group": "C2/m", "cell": {"a": 8.253, "b": 14.315, "c": 8.245, "beta": 109.57}, "sites": [["Ba", "2a", 0, 0, 0], ["La", "2d", 0, 0.5, 0.5], ["La", "4g", 0, 0.332, 0], ["La", "4h", 0, 0.1626, 0.5], ["Bi", "4i", 0.2616, 0, 0.7453], ["Bi", "8j", 0.2404, 0.327, 0.7419]]}}, "values": {"formation_energy_eV_per_atom": -1.225, "energy_above_hull_meV_per_atom": 47, "cohesive_energy_eV_per_atom": 4.45, "band_gap_eV": 0.0, "states_at_fermi_level_per_eV_per_atom": 0.44, "unenhanced_sommerfeld_coefficient_mJ_per_K2_per_mol_of_atoms": 1.03, "density_g_per_cm3": 7.68, "volume_Å3_per_atom": 37.58, "magnetic_order": "none", "formation_energy_with_spin_orbit_eV_per_atom": -1.243, "band_gap_with_spin_orbit_eV": 0.0, "states_at_fermi_level_with_spin_orbit_per_eV_per_atom": 0.32, "dimensions_of_bonding": 3, "is_polar": false, "nearest_neighbours_Å": {"La–Bi": 3.25, "Ba–Bi": 3.45}, "neighbours": {"Ba": "6 Bi (2 at 3.45 and 4 at 3.46 Å) [octahedron]", "La1": "6 Bi (2 at 3.25 and 4 at 3.36 Å) [octahedron, angles 86 to 94°]", "La2": "6 Bi (2 at 3.33 and 4 at 3.34 Å) [octahedron]", "La3": "6 Bi (2 at 3.27, 2 at 3.33 and 2 at 3.36 Å) [octahedron, angles 88 to 94°]", "Bi1": "5 La (1 at 3.25, 2 at 3.33 and 2 at 3.34 Å) and 1 Ba at 3.45 Å", "Bi2": "5 La at 3.27 to 3.36 Å and 1 Ba at 3.46 Å"}, "lowest_mixture_of_other_formulas": [{"formula": "LaBi", "space_group": "Fm-3m", "share_of_atoms": 0.833, "formation_energy_eV_per_atom": -1.305, "structure_is_from": "the Materials Project"}, {"formula": "Ba11Bi10", "space_group": "Immm", "share_of_atoms": 0.135, "formation_energy_eV_per_atom": -1.142, "structure_is_by_analogy": true}, {"formula": "Ba2Bi3", "space_group": "Immm", "share_of_atoms": 0.032, "formation_energy_eV_per_atom": -0.952, "structure_is_from": "the Materials Project"}], "energy_above_that_mixture_meV_per_atom": 47}, "notes_on_the_results": {"notes": ["The values with spin–orbit coupling rest on a further run, with no atom moved. All the others leave it out. In our tests on six compounds, our DFT code and VASP differed by 0.01 eV per atom on average in the coupling's effect on the formation energy. The coupling's change in the states at the Fermi level is only rough, above all near a band's edge, since its tetrahedra aren't corrected for the bands' curvature.", "The formation energy is relative to bcc Ba, double hcp La and rhombohedral Bi.", "The relaxed crystal is itself among the listed phases, one from Alexandria.", "No lower state came from starting with parallel spins."], "on_the_method": {"known_error": "On compounds with a large volume per atom in our tests, it missed measured formation enthalpies by 0.06 eV per atom and volumes by 1.7% on average. Its competing phases and elements may have used any of our builds. Put on one zero, their energies agreed within 0.13 meV per atom in nine of ten, but about one magnetic run in fifty ended in another state."}}, "run_times": {"relaxation_and_ground_state": ["The learned potential PET-MAD, first guess at the structure, which DFT may not use (12 atoms): 12 s on 4 vCPUs (AMD EPYC).", "Our DFT code, r²SCAN+rVV10 single point (12 atoms, 3×3×3 k-mesh, spin-polarised): 22 s on 4 vCPUs (AMD EPYC).", "Our DFT code, r²SCAN+rVV10 single point, 3 runs (12 atoms, 80 k-points, light settings): from 9 s to 15 s (spin-polarised) on 16 vCPUs, summing to 38 s.", "Our DFT code, r²SCAN+rVV10 relaxation, 2 runs (12 atoms): 20 s (100 k-points, 5 steps) and 28 s (6×6×6 k-mesh, 4 steps) on 16 vCPUs (AMD EPYC).", "Our DFT code, r²SCAN+rVV10 single point with band energies (12 atoms, 5×5×5 k-mesh, bands at 150 k-points): 24 s on 16 vCPUs (AMD EPYC).", "Our DFT code, r²SCAN+rVV10 single point with density of states (12 atoms, 36 k-points, 288-point k-mesh for the density of states): 21 s on 16 vCPUs (AMD EPYC).", "Our DFT code, r²SCAN+rVV10+SOC single point with density of states (12 atoms, 36 k-points, 288-point k-mesh for the density of states): 69 s on 16 vCPUs (AMD EPYC).", "Together these used 56 vCPU-minutes."]}}